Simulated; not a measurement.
{"material": "amorphous MgAl₂O₄", "nominal_atomic_percent": {"Al": 28.57, "Mg": 14.29, "O": 57.14}, "how_its_cells_were_made": "The learned potential PET-MAD-S 1.6 cooled 6 melts of about 98 atoms (starting temperature 3000 to 3400 K) at 66 to 74 K/ps, with its pressure corrected to DFT's, to 45% of their starting temperature, and then to 300 K in a few ps. VASP, in r²SCAN+rVV10 without spin, then relaxed each glass's atoms and volume at 0 K. Springs kept the hot anions from pairing. So fast a quench leaves more disorder than a real glass has, and the composition may really crystallise or unmix.", "cell": "Number 6 of 6. One cell's values scatter about the glass's.", "atoms_in_the_cell": {"Al": 28, "Mg": 14, "O": 56}, "structure": {"method": "A learned potential's quench, last relaxed in r²SCAN+rVV10 by our DFT code.", "cubic_cell_side_angstrom": 10.347, "positions_angstrom": {"Al": [[9.22, 2.99, 2.04], [4.18, 0.28, 1.13], [3.58, 5.17, 5.84], [8.02, 6.15, 8.04], [1.06, 7.18, 4.8], [6.92, 4.47, 2.8], [2.21, 1.64, 9.11], [4.34, 9.85, 7.37], [7.5, 7.35, 2.85], [7.14, 8.88, 7.88], [9.28, 0.96, 10.02], [6.02, 5.17, 0.1], [0.36, 1.23, 7.26], [4.82, 7.97, 9.85], [1.14, 4.31, 7.37], [6.69, 6.27, 5.73], [10.12, 8.64, 7.34], [3.9, 5.55, 2.63], [9.2, 1.26, 4.57], [5.79, 3.11, 5.4], [3.01, 3.03, 1.28], [9.9, 8.58, 1.3], [1.52, 10.19, 4.9], [2.77, 8.63, 2.4], [3.6, 1.59, 3.53], [7.03, 9.37, 0.6], [9.86, 5.98, 2.21], [0.34, 6.73, 9.28]], "Mg": [[2.22, 9.13, 9.88], [5.91, 0.03, 5.11], [7.75, 1.07, 7.23], [2.63, 7.05, 7.83], [8.95, 3.82, 5.65], [3.21, 2.13, 6.5], [3.53, 4.85, 9.42], [8.76, 8.78, 4.65], [1.11, 0.79, 2.06], [6.16, 2.25, 0.69], [1.34, 4.15, 3.85], [3.89, 7.75, 4.9], [6.95, 3.42, 8.48], [1.16, 4.68, 0.18]], "O": [[4.23, 9.46, 5.67], [2.42, 6.77, 5.83], [1.89, 8.65, 4.08], [8.8, 9.68, 0.4], [2.67, 0.71, 0.22], [3.85, 8.52, 8.45], [5.17, 1.74, 4.43], [6.91, 2.68, 6.65], [2.08, 2.45, 2.67], [2.77, 5.02, 7.53], [9.13, 8.11, 2.8], [8.14, 5.72, 2.6], [0.43, 0.89, 9.02], [5.4, 3.62, 9.82], [0.15, 0.32, 3.86], [4.37, 3.61, 6.23], [9.42, 1.85, 6.28], [3.27, 4.72, 4.08], [2.05, 6.33, 9.72], [4.94, 6.28, 5.71], [2.37, 3.18, 9.96], [7.49, 3.2, 1.74], [3.84, 8.81, 0.74], [3.43, 10.3, 2.74], [4.41, 2.1, 1.78], [0.86, 10.07, 6.54], [3.45, 0.89, 7.99], [1.09, 8.27, 8.5], [2.99, 4.77, 1.37], [9.2, 2.85, 3.81], [4.86, 6.27, 9.8], [3.72, 7.25, 2.95], [6.58, 8.1, 1.66], [0.16, 4.95, 8.7], [10.08, 7.85, 5.73], [1.22, 9.13, 1.42], [5.92, 0.34, 0.79], [9.26, 7.3, 8.38], [10.28, 4.34, 1.67], [6.6, 4.39, 4.49], [7.95, 1.77, 9.22], [7.95, 5.22, 6.56], [6.88, 7.3, 7.25], [9.89, 1.63, 1.18], [5.59, 5.2, 1.91], [2.53, 1.27, 4.94], [0.55, 4.34, 5.73], [8.69, 9.69, 7.59], [0.67, 6.09, 3.5], [7.16, 7.52, 4.53], [10.06, 6.92, 0.67], [7.84, 0.17, 4.77], [1.54, 2.53, 7.53], [6.43, 8.66, 9.47], [7.44, 5.2, 9.4], [6.12, 10.18, 7.23]]}}, "density": {"method": "The volume that VASP's r²SCAN+rVV10 gave after the learned potential's quench.", "known_error": "It was 4% from the measured density (root mean square) in 45 oxide glasses and dense films.", "g_per_cm3": 2.99}, "thermal_conductivity": {"method": "Calculated by the harmonic theory of Allen and Feldman, in r²SCAN+rVV10 without spin, by our plane-wave PAW DFT code. That relaxed the cell's atoms again at its volume, to 0.003 eV/Å, and found its force constants by perturbation theory, at 500 eV and Γ. They were interpolated to 4×4×4 wavevectors, with the long-ranged forces of the Born charges. A mode's diffusivity sums its couplings to the others by the heat flux, and we gave that sum's delta function a Gaussian's standard deviation of 1.4 meV, which is four spacings of the lower half of the modes. The modes have Bose–Einstein statistics, and the structure is frozen at every temperature. Anharmonicity, the long free paths of sound waves, any electrons' heat and a film's interfaces are left out.", "known_error": "It usually reads low, and it failed its check on films. For about 55 bulk oxide glasses at room temperature, it gave a median 0.8 of the measured value, and 0.65 to 1.1 for eight in ten. About a quarter of those were measured as diffusivities, which we multiplied by our own heat capacities. For 19 oxide and nitride films the median was 0.8 too, but that range was 0.5 to 1.6, and it predicted the changes between one laboratory's films no better than assuming none. In–Zn and In–Ga–Zn oxides read 0.45 to 0.75, and no oxide of Hf or Zr could be checked. Other temperatures are nearly unchecked, and the cold values can be much lower still, as Si₃N₄'s was at 100 K.", "at_300_k_w_per_m_k": 1.47, "along_x_y_and_z_at_300_k_w_per_m_k": [1.39, 1.56, 1.45], "by_temperature_w_per_m_k": {"100 K": 0.604, "150 K": 0.931, "200 K": 1.17, "250 K": 1.34, "300 K": 1.47, "400 K": 1.62, "500 K": 1.71, "600 K": 1.76}}, "dielectric_response": {"method": "Perturbation theory in r²SCAN+rVV10 by our DFT code, on a shifted 2×2×2 mesh, with the ions' part from the harmonic modes at Γ. One soft mode can dominate that part in a cell.", "known_error": "These weren't themselves checked against measurements. In 356 oxide cells both constants were a median 2% above those of a method in VASP, whose static constant erred by about 25% against measured oxides. That one was 1.6 to 1.8 times too high for five of nine films with much La or Zr, and only 0.4 to 0.6 of the four highest measured constants, those of Nb₂O₅, SrTa₂O₆, LaLuO₃ and a bismuth borate.", "electronic_dielectric_constant": 2.76, "static_dielectric_constant": 8.45, "mean_born_charges_e": {"Al": 2.63, "Mg": 2.0, "O": -1.82}}, "run_times": ["r²SCAN+rVV10 relaxation, perturbation theory with a field and Allen–Feldman sums in our DFT code (98 atoms): 367 s on 16 vCPUs (AMD EPYC)."]}